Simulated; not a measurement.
{"formula": "C6H2Cl4", "space_group": "P2_1/c", "property": "relaxed structure and formation energy", "method": {"name": "r²SCAN+rVV10", "program": "dft", "known_error": "On molecular and organic crystals with hydrogen in our tests, none with a Hubbard U, it put 14 formation energies 0.1 eV per atom below their measured enthalpies, and made volumes 5% too small, on average. Its competing phases and elements may have used any of our builds. Put on one zero, their energies agreed within 0.13 meV per atom in nine of ten, but about one magnetic run in fifty ended in another state."}, "notes": ["The hull is built from a list of measured and predicted phases of these elements, in the same method. Most of those were relaxed by a learned potential and then loosely by DFT, which in a few left the potential's cell as it was.", "The cohesive energy is relative to free atoms, and not to free molecules.", "An organic compound can lie far above the hull and still keep, since its bonds change only over high barriers.", "A label such as C1 counts that element's sites, in the structure's order.", "The formation energy is relative to graphite, H₂ molecules and Cl₂ molecules.", "In a crystal of molecules, the gap in r²SCAN+rVV10 was typically 35 to 45% narrower than by G₀W₀ in our tests."], "values": {"formation_energy_eV_per_atom": -0.118, "energy_above_hull_meV_per_atom": 159, "cohesive_energy_eV_per_atom": 4.8, "band_gap_eV": 3.68, "gap_is_direct": false, "least_direct_gap_eV": 3.91, "density_g_per_cm3": 1.98, "volume_Å3_per_atom": 15.1, "magnetic_order": "none", "dimensions_of_bonding": 0, "is_polar": false, "nearest_neighbours_Å": {"C–H": 1.08, "C–C": 1.39, "C–Cl": 1.72}, "neighbours": {"C1": "2 C at 1.39 and 1.40 Å (120° apart) and 1 Cl at 1.72 Å", "C2": "1 H at 1.08 Å and 2 C at 1.39 Å (C–C–C 120°)", "C3": "2 C at 1.39 and 1.40 Å (120° apart) and 1 Cl at 1.72 Å", "H": "1 C at 1.08 Å", "Cl1": "1 C at 1.72 Å", "Cl2": "1 C at 1.72 Å"}, "lowest_mixture_of_other_formulas": [{"formula": "C", "share_of_atoms": 0.444}, {"formula": "HCl", "space_group": "Cmc2_1", "share_of_atoms": 0.333, "formation_energy_eV_per_atom": -0.632, "structure_is_from": "the Materials Project"}, {"formula": "C2Cl6", "space_group": "Pnma", "share_of_atoms": 0.222, "formation_energy_eV_per_atom": -0.301, "structure_is_from": "the Materials Project"}], "energy_above_that_mixture_meV_per_atom": 159}, "measured": ["The calculation began from the structure of COD 2100452 (doi:10.1107/S0108768105042102).", "Measured: volume 15.63 Å³/atom (150 K, diffraction).", "Measured: volume 15.79 Å³/atom (200 K, diffraction).", "Measured: volume 15.68 Å³/atom (173 K, diffraction)."], "structure": {"cell": {"a": 3.723, "b": 10.341, "c": 9.65, "beta": 102.61}, "sites": [["C", "4e", 0.0088, 0.1285, 0.0432], ["C", "4e", 0.1897, 0.5938, 0.5908], ["C", "4e", 0.1986, 0.0343, 0.1344], ["H", "4e", 0.3375, 0.6667, 0.6613], ["Cl", "4e", 0.0179, 0.2117, 0.5936], ["Cl", "4e", 0.4457, 0.0742, 0.3012]], "relaxed_in": "r²SCAN+rVV10", "before_relaxation": {"source": "a measured one, of the deuterated compound, from the Crystallography Open Database", "space_group": "P2_1/c", "cell": {"a": 3.856, "b": 10.615, "c": 9.718, "beta": 103.34}, "sites": [["C", "4e", 0.0301, 0.1259, 0.0405], ["C", "4e", 0.1741, 0.592, 0.5898], ["C", "4e", 0.1976, 0.0317, 0.134], ["H", "4e", 0.3029, 0.6643, 0.66], ["Cl", "4e", 0.0576, 0.2188, 0.5932], ["Cl", "4e", 0.4534, 0.0697, 0.2984]]}}, "notes_on_the_results": {"notes": ["DFT reaches this structure both by itself and after a learned potential has taken the relaxation's first steps. No distortion of lower symmetry was looked for, except any that an order of spins or orbitals brings, so the crystal may be unstable against one.", "Its volume ends 6% smaller than in the measured structure from which it began. The calculation leaves out thermal and zero-point expansion.", "The strongest bonds, judged by their lengths, form separate C₆H₂Cl₄ groups, and the shortest contact between those is H–Cl at 2.80 Å. Between atoms other than H it is Cl–Cl at 3.45 Å.", "No moments survive from a start with parallel spins.", "The band gap is indirect, from Γ to the zone-boundary point k = (0.5, 0, 0). The least direct gap lies at Γ. Here k is in the reciprocal axes of the conventional cell."]}, "run_times": {"relaxation_and_ground_state": ["The learned potential PET-MAD, first guess at the structure, which DFT may not use (24 atoms): 19 s on 4 vCPUs (AMD EPYC).", "r²SCAN+rVV10 single point, 2 runs (24 atoms, spin-polarised): 8 s (24 k-points) and 9 s (36 k-points) on 16 vCPUs (AMD EPYC).", "r²SCAN+rVV10 relaxation, 4 runs (24 atoms): from 6 s (36 k-points, 2 steps) to 20 s (24 k-points, 15 steps) on 16 vCPUs (AMD EPYC), summing to 49 s.", "r²SCAN+rVV10 single point with band energies, 3 runs (24 atoms, 36 k-points): from 6 s (bands at 24 k-points) to 14 s (bands at 93 k-points) on 16 vCPUs (AMD EPYC), summing to 26 s.", "Together these used 26 vCPU-minutes."]}}